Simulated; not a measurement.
{"formula": "CaNb6Sn6", "space_group": "P6/mmm", "property": "optical response and colour of a metal", "method": {"name": "r²SCAN", "program": "dft", "known_error": "In our tests on 21 metals, its reflectance near 633 nm missed the measured one by 4 percentage points in the median, but by 19 to 28 in copper, TiN and AuAl₂, and in an earlier test by 38 in VN."}, "notes": ["The spectrum is that of independent particles, without local fields or spin–orbit coupling. The free electrons' damping isn't calculated, but taken as 0.1 eV. The transitions between bands are smeared by 0.1 eV, and their lifetimes, which would smooth peaks and dips, are left out.", "A reflectance is a flat surface's at normal incidence, and the colour is that of its mirror reflection in daylight. They and ε are means over polarisations. The film is free-standing and has that mean ε, and the sunlight is AM1.5G. The sphere is far smaller than the wavelength, and a value for a range is a mean over photon energy.", "The lowest plasmon is taken as the first energy at which ε₁ rises through zero with an ε₂ under 2, or under 5 if that zero is sharp. The strongest peak of energy loss can lie far higher. Over 8 eV ε₁ often grazes zero, so the plasmon can be many eV wide, and another zero could have counted. Its energy hasn't been tested against measurement."], "structure": {"cell": {"a": 5.789, "c": 9.721}, "sites": [["Ca", "1a", 0, 0, 0], ["Nb", "6i", 0.5, 0, 0.2509], ["Sn", "2c", "1/3", "2/3", 0], ["Sn", "2d", "1/3", "2/3", 0.5], ["Sn", "2e", 0, 0, 0.308]], "relaxed_in": "r²SCAN", "starting_structure": "a calculated one, made by putting other elements into a structure from the Materials Project or the Crystallography Open Database and relaxing it with the learned potential PET-OMat"}, "values": {"unscreened_plasma_energy_of_free_electrons_eV": 2.64, "least_unscreened_plasma_energy_over_polarisations_eV": 1.86, "polarisation_of_plasmon_and_onset": "across c", "lowest_plasmon_eV": 16.81, "interband_onset_eV": null, "reflectance_percent": {"450 nm": 45, "550 nm": 46, "633 nm": 51, "650 nm": 52}, "permittivity_at_633_nm": {"ε1": 1.8, "ε2": 19}, "interband_ε2": {"0.5 eV": 55, "0.75 eV": 57, "1 eV": 38, "1.25 eV": 24, "1.5 eV": 24, "2 eV": 19, "3 eV": 15, "5 eV": 12}, "colour_CIELAB": {"L*": 74, "a*": 4, "b*": 2, "C*": 4}, "sunlight_absorbed_by_an_opaque_piece_percent": 46, "daylight_through_a_10_nm_film_percent": 27, "width_of_hyperbolic_range_eV": 0.0, "absorption_of_a_small_sphere_in_water_um2_per_um3": {"400 to 700 nm": 14, "700 to 1350 nm": 5.2}, "mean_interband_ε2_from_800_to_2500_nm": 39}, "ground_state": {"method": "r²SCAN", "program": "dft", "energy_above_hull_meV_per_atom": 0, "magnetic_order": "none"}, "notes_on_the_results": {"notes": ["The free electrons' plasma energy is 2.64 eV (2.9 across c and 1.9 along c). The plasmon is given for light polarised across c, where the crystal conducts best. That polarisation's ε₁ first rises through zero at 0.41 eV, but with an ε₂ of 76 that is too damped to count as a plasmon. The lowest zero that is sharp, or has little loss, is the plasmon at 16.81 eV.", "For light polarised across c, the ε₂ of the transitions between bands is already over 1 at 0.3 eV, the lowest energy that is looked at, so no onset is given. A clear window, in which it stays under 1 just above the plasmon, is looked for only where the plasmon lies under 5 eV.", "At 633 nm, depending on the polarisation, it reflects 49% across c and 56% along c, a contrast of 7 points.", "The absorption of a small sphere of it in water has no strong, clear peak between 0.5 and 5 eV, but rises to 44 μm² per μm³ by 5 eV. The sphere's plasmon needs ε₁ near −3.5 and a small ε₂.", "From 0.74 eV to 1.85 eV, ε₁ is negative for one polarisation and positive for another, and that is the widest of several such stretches. But to count as hyperbolic it has to be larger in size than ε₂ in both, and no such range is 0.05 eV wide. Within that stretch it comes nearest at 1.16 eV, where ε is −9.8 + 30i across c and 9.5 + 27i along c."]}, "run_times": {"this_property": ["r²SCAN single point with independent-particle optics (13 atoms, 320 k-points, 202 bands, k·p interpolation between the k-points): 2.0 min on 4 vCPUs (AMD EPYC)."]}}